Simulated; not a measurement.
{"formula": "NdGdH2Cl4", "space_group": "P-6m2", "property": "effective masses", "method": {"name": "r²SCAN+rVV10 without spin–orbit coupling or phonons, as the bare bands' conductivity masses, averaged over each edge's carriers at 300 K", "program": "Our DFT code and BoltzTraP2 26.3.1"}, "notes": ["A carrier's mass is the harmonic mean over directions.", "The distance to the next band is the least at one k-point, among the states within 0.1 eV of the edge.", "The masses are averaged over magnetic domains.", "Spin–orbit coupling on its heavy atoms can change the masses markedly.", "Real 4f levels, which are left out, can lie within the gap, and then take the place of a band edge.", "The moments are held in their order, which a real crystal may have lost at 300 K. Another order, even of nearly the same energy, can halve or double a heavy mass.", "Values are capped at 50 mₑ. A heavier mass is only rough, and the interpolation's noise can make it far too light.", "The magnetic cell is 4 times as large as the crystal's primitive cell. That folds the bands, so the next band can be the same one, brought from another wavevector.", "The remaining notes are on the crystal's structure and ground state.", "Nd is calculated as trivalent, with its 4f electrons held in the core, so their moment and levels are left out. Its PAW file is pslibrary's, regenerated with an added f projector that was set by agreement with VASP.", "The gap in r²SCAN+rVV10 is usually too narrow, but the 4f levels that are left out, above all Pr's and Tb's, can really lie inside a wide gap, and make the real one narrower still.", "r²SCAN+rVV10 can choose the wrong magnetic order, or give one to a crystal that really has none."], "caution": "Some of these results are doubtful; see the notes after them.", "structure": {"cell": {"a": 3.846, "c": 12.928}, "sites": [["Nd", "1a", 0, 0, 0], ["Gd", "1b", 0, 0, 0.5], ["H", "1c", "1/3", "2/3", 0], ["H", "1f", "2/3", "1/3", 0.5], ["Cl", "2h", "1/3", "2/3", 0.3656], ["Cl", "2i", "2/3", "1/3", 0.1395]], "relaxed_in": "r²SCAN+rVV10", "starting_structure": "a calculated one from the Open Quantum Materials Database"}, "values": {"electron_mass_mₑ": "over 50", "electron_masses_by_direction_mₑ": {"in the ab plane": "over 50", "along c": "over 50"}, "electron_density_of_states_mass_mₑ": 28, "effective_density_of_conduction_states_at_300_K_per_cm3": 3.6e+21, "distance_to_the_next_conduction_band_of_its_spin_eV": 0.0, "hole_mass_mₑ": 3.8, "hole_masses_by_direction_mₑ": {"in the ab plane": 3.7, "along c": 4.1}, "hole_density_of_states_mass_mₑ": 3.4, "effective_density_of_valence_states_at_300_K_per_cm3": 1.5e+20, "distance_to_the_next_valence_band_of_its_spin_eV": 0.24}, "ground_state": {"method": "r²SCAN+rVV10", "program": "our DFT code", "energy_above_hull_meV_per_atom": 4, "magnetic_order_without_the_4f_moments_of_Nd": "antiferromagnetic"}, "notes_on_the_results": {"notes": ["Electrons: 120 mₑ in the ab plane and over 20000 along c, with a harmonic mean of 180. Their density-of-states mass, with all bands and valleys, is 27.6 mₑ. At the edge's own wavevector, the next band of its spin lies 0.01 eV higher. Among the states within 0.1 eV of the edge, that vertical distance falls to zero.", "HSE06 puts a band edge in another valley, so the masses may differ from these.", "The conduction bottom is probably gadolinium's empty 4f level, as it chiefly was in 161 of the 162 similar crystals with such heavy electrons whose edges we analysed. The electrons' masses then depend strongly on where that level falls, and in one repeat a second code's was nearly three times as heavy."], "on_the_method": {"known_error": "We have no test on magnets or on bands as narrow as its electrons' and holes', whose masses depend strongly on the functional, and whose real carriers often hop as small polarons."}}, "run_times": {"this_property": ["Our DFT code, r²SCAN+rVV10 single point with band energies, 8 runs (32 atoms, 144 k-points, spin-polarised): from 1.9 min (bands at 21 k-points) to 7.3 min (bands at 160 k-points) on 16 vCPUs (Intel Xeon), summing to 37 min.", "BoltzTraP2, band interpolation and Boltzmann transport (32 atoms, 34 bands, 199 irreducible k-points): 7 s on 4 vCPUs (AMD EPYC).", "Together these used 9.8 vCPU-hours."]}}